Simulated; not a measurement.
{"formula": "MgMnGaO4", "space_group": "P4_122", "property": "electronic permittivity and Born charges", "method": {"name": "HSE06 perturbation theory, with the ions held, on the structure from r²SCAN+U (U = 1.7 eV on Mn), in its magnetic order and averaged over that order's domains", "program": "dft", "known_error": "In our tests of HSE06 on 15 magnetic insulators, beside four in which it gave no value or didn't finish, the electronic permittivity was typically 6% from the measured one, and no crystal's mean error was much over 10%, except in two compounds of Eu, whose values were 20 and 51% too high."}, "notes": ["The indices and the reflectance, at normal incidence, hold well below the gap and above the vibrations, and the polarisability is by Clausius and Mossotti's relation. A single permittivity is a mean over directions, and the single index and the reflectance follow from the mean electronic permittivity. The principal indices are listed lowest first, and the birefringence is their spread.", "Tensors have x along a and y in the plane of a and b, and a Born tensor is that of the atom at its site's listed position, with a row for each direction of the field. An element's sites are numbered in the structure's order.", "The structure's stability wasn't tested in HSE06.", "The remaining notes are on the crystal's structure and ground state.", "In our tests on oxides, the gap in r²SCAN with a U missed measured ones by 0.5 eV on average, and was about as often too wide as too narrow.", "r²SCAN+U can choose the wrong magnetic order, or give one to a crystal that really has none."], "caution": "Some of these results are doubtful; see the notes after them.", "structure": {"cell": {"a": 5.77, "c": 8.703}, "sites": [["Mg", "4a", 0, 0.2451, 0], ["Mn", "4b", 0.5, 0.2436, 0], ["Ga", "4c", 0.2568, 0.2568, 0.375], ["O", "8d", 0.0077, 0.2583, 0.752], ["O", "8d", 0.2587, 0.4802, 0.0008]], "relaxed_in": "r²SCAN+U (U = 1.7 eV on Mn)", "starting_structure": "a calculated one from the Open Quantum Materials Database"}, "values": {"electronic_permittivity": 3.92, "refractive_index": 1.98, "principal_refractive_indices": [1.887, 2.025, 2.025], "birefringence": 0.138, "reflectance_below_the_gap": 0.108, "electronic_polarisability_Å3_per_formula_unit": 8.53, "electronic_permittivity_tensor": [[4.1, 0, 0], [0, 4.1, 0], [0, 0, 3.56]], "born_charges_e": [{"site": "Mg", "mean": 2.03, "tensor": [[2.38, 0, -0.16], [0, 1.62, 0], [0.01, 0, 2.09]]}, {"site": "Mn", "mean": 3.09, "tensor": [[3.09, 0, 0.23], [0, 3.54, 0], [-0.09, 0, 2.64]]}, {"site": "Ga", "mean": 3.18, "tensor": [[3.29, -0.01, 0.37], [-0.01, 3.29, -0.37], [-0.06, 0.06, 2.96]]}, {"site": "O1", "mean": -2.09, "tensor": [[-2.62, -0.51, -0.43], [-0.48, -1.89, -0.05], [-0.37, -0.03, -1.75]]}, {"site": "O2", "mean": -2.06, "tensor": [[-1.86, 0.49, 0.02], [0.5, -2.23, -0.29], [-0.02, -0.37, -2.09]]}]}, "ground_state": {"method": "r²SCAN+U", "program": "dft", "energy_above_hull_meV_per_atom": 10, "magnetic_order": "antiferromagnetic"}, "notes_on_the_results": {"notes": ["Where the gap without exact exchange is narrow or closed, as it is here, HSE06's electronic permittivity can be far off.", "The remaining notes are on the crystal's structure and ground state.", "In rougher runs, whose k-points may differ, another magnetic order lies only 1.9 meV per Mn above the one that is given, and has a gap in r²SCAN+U that is about 0.5 eV narrower."]}, "run_times": {"this_property": ["HSE06 single point (56 atoms, 8 k-points, spin-polarised): 17 min on 16 vCPUs (AMD EPYC).", "HSE06 DFPT permittivity and Born charges with their ground state (56 atoms, 8 k-points, further k-points of its own for the field's response, spin-polarised): 12 min on 32 vCPUs (AMD EPYC).", "Together these used 11 vCPU-hours."]}}